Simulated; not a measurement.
{"formula": "Hf7ZrO16", "space_group": "I-4m2", "property": "relaxed structure and formation energy", "method": {"name": "r²SCAN", "program": "dft", "known_error": "On oxides and halides in our tests, it missed measured formation enthalpies by 0.07 eV per atom and volumes by 1% on average. Its competing phases and elements may have used one too. Put on one zero, their energies agreed within 0.13 meV per atom in nine of ten, but about one magnetic run in fifty ended in another state."}, "notes": ["A learned potential took the relaxation's first steps, and DFT finished it. No distortion of lower symmetry was looked for, except any that an order of spins or orbitals brings, so the crystal may be unstable against one.", "The values with spin–orbit coupling rest on a further run, with no atom moved. All the others leave it out.", "The hull is built from a list of measured and predicted phases of these elements, in the same method. Most of those were relaxed by a learned potential and then loosely by DFT, which in a few left the potential's cell as it was.", "In our tests the cohesive energies of 22 transition metals missed by 0.4 eV per atom on average, and a compound carries its elements' errors in proportion.", "A label such as Hf1 counts that element's sites, in the structure's order.", "The formation energy is relative to hcp Hf, ω-Zr (lower in r²SCAN than its usual form) and O₂ molecules.", "Our list of phases has no other structure of this formula, so none was compared.", "The gap in r²SCAN is typically 20 to 30% too narrow, by our tests."], "caution": "Some of these results are doubtful; see the notes after them.", "values": {"formation_energy_eV_per_atom": -3.749, "energy_above_hull_meV_per_atom": 45, "cohesive_energy_eV_per_atom": 7.74, "band_gap_eV": 5.1, "density_g_per_cm3": 9.94, "volume_Å3_per_atom": 11.12, "magnetic_order": "none", "formation_energy_with_spin_orbit_eV_per_atom": -3.744, "band_gap_with_spin_orbit_eV": 5.1, "dimensions_of_bonding": 3, "is_polar": false, "nearest_neighbours_Å": {"Hf–O": 2.05, "Zr–O": 2.07}, "neighbours": {"Hf1, Hf2 and Hf3": "8 O (4 at 2.05 to 2.06 and 4 at 2.38 to 2.40 Å) [distorted HfO₈ cube]", "Zr": "8 O (4 at 2.07 and 4 at 2.39 Å) [distorted ZrO₈ cube]", "O1 and O2": "4 Hf (2 at 2.05 to 2.06 and 2 at 2.38 to 2.40 Å, the nearest two 121° apart)", "O3": "3 Hf (2 at 2.06 and 1 at 2.39 Å, the nearest two 121° apart) and 1 Zr at 2.39 Å", "O4": "3 Hf (1 at 2.06 and 2 at 2.38 Å) and 1 Zr at 2.07 Å"}, "shortest_distances_of_other_pairs_Å": {"Hf–Hf": 3.58, "Hf–Zr": 3.58}, "lowest_mixture_of_other_formulas": [{"formula": "HfO2", "space_group": "P2_1/c", "share_of_atoms": 0.875, "formation_energy_eV_per_atom": -3.802, "structure_is_from": "the Materials Project"}, {"formula": "ZrO2", "space_group": "P2_1/c", "share_of_atoms": 0.125, "formation_energy_eV_per_atom": -3.742, "structure_is_from": "the Materials Project"}], "energy_above_that_mixture_meV_per_atom": 45}, "structure": {"cell": {"a": 7.16, "c": 10.412}, "sites": [["Hf", "2a", 0, 0, 0], ["Hf", "4f", 0, 0.5, 0.0005], ["Hf", "8h", 0.2501, 0.7501, 0.25], ["Zr", "2b", 0, 0, 0.5], ["O", "8i", 0.2484, 0, 0.152], ["O", "8i", 0.2504, 0, 0.9021], ["O", "8i", 0.2503, 0, 0.6521], ["O", "8i", 0.2515, 0, 0.4013]], "relaxed_in": "r²SCAN", "before_relaxation": {"source": "an ordered model of a disordered alloy, made by putting other elements into a structure from the Materials Project or the Crystallography Open Database and relaxing it with the learned potential PET-OMat", "space_group": "I-4m2", "cell": {"a": 7.186, "c": 10.49}, "sites": [["Hf", "2a", 0, 0, 0], ["Hf", "4f", 0, 0.5, 0.0007], ["Hf", "8h", 0.2502, 0.7502, 0.25], ["Zr", "2b", 0, 0, 0.5], ["O", "8i", 0.2484, 0, 0.1535], ["O", "8i", 0.2502, 0, 0.9037], ["O", "8i", 0.2511, 0, 0.6538], ["O", "8i", 0.2516, 0, 0.4026]]}}, "notes_on_the_results": {"notes": ["Through its 8 O, Hf1 shares edges with 12 Hf. Through their 8 O, Hf2 and Hf3 each share edges with 10 Hf and 2 Zr. Through its 8 O, Zr shares edges with 12 Hf.", "No moments survive from a start with parallel spins.", "Whether the band gap is direct is left open, since the calculated cell is nearly 8 copies of a smaller one, whose bands it folds together."]}, "run_times": {"relaxation_and_ground_state": ["The learned potential PET-MAD, first guess at the structure, which DFT may not use (24 atoms): 10 s on 4 vCPUs (Intel Xeon).", "r²SCAN single point, 3 runs (24 atoms): from 17 s (3×3×3 k-mesh) to 58 s (75 k-points, spin-polarised) on 4 vCPUs, summing to 1.7 min.", "r²SCAN relaxation (24 atoms, 75 k-points, 5 steps): 14 s on 16 vCPUs (AMD EPYC).", "r²SCAN single point with band energies, 2 runs (24 atoms, 75 k-points): 38 s (bands at 21 k-points) and 62 s (bands at 42 k-points) on 4 vCPUs (Intel Xeon).", "r²SCAN+SOC single point with band energies (24 atoms, 3×3×3 k-mesh, bands at 9 k-points): 56 s on 4 vCPUs (AMD EPYC 9R45).", "Together these used 22 vCPU-minutes."]}}